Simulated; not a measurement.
{"formula": "CdSb", "space_group": "Pbca", "property": "the gap in a hybrid made for molecules, with unscreened exchange at long range", "method": {"name": "a long-range corrected hybrid, starting from the crystal as relaxed in r²SCAN+rVV10", "program": "dft", "settings": {"hybrid": "LC-wPBE"}, "run_in": "LC-ωPBE", "as_run": ["The DFT code calculated the crystal as relaxed in r²SCAN+rVV10, with no atom moved, in LC-ωPBE, which has no exact exchange at short range and 100% at long range, on PBE."], "in_general": "CAM-B3LYP (Yanai et al., 2004) and LC-ωPBE (Vydrov and Scuseria, 2006) lack a crystal's screening. Spin–orbit coupling and zero-point motion are left out. Allowing for those, in our tests CAM-B3LYP's gaps were 1 to 3 eV too wide in semiconductors and main-group oxides, and LC-ωPBE's 4 to 5, reaching 5 and 7 with partly filled d shells. CAM-B3LYP was within about 1 eV in alkali halides and alkaline-earth fluorides. The DFT code gives the levels and the moments. Our own scripts find the band edges, taking levels between the k-mesh's points from a like hybrid of shorter range."}, "notes": ["The DFT code calculated the crystal as relaxed in r²SCAN+rVV10, with no atom moved, in LC-ωPBE, which has no exact exchange at short range and 100% at long range, on PBE."], "values": {"band_gap_by_LC-ωPBE_in_eV": 4.31}, "structure": {"cell": {"a": 6.495, "b": 8.283, "c": 8.573}, "sites": [["Cd", "8c", 0.0457, 0.1207, 0.1334], ["Sb", "8c", 0.1398, 0.574, 0.8966]], "relaxed_in": "r²SCAN+rVV10", "starting_structure": "a measured one from the Crystallography Open Database"}, "notes_on_the_results": {"notes": ["Band gap (LC-ωPBE): 4.31 eV, indirect, from a point near k = (0.43, 0, 0) to a point near k = (0.28, 0.23, 0.13). At their nearest, the two edges' k-points lie 0.25 Å⁻¹ apart. The least direct gap is 4.70 eV, at a point near k = (0.47, 0, 0). r²SCAN+rVV10's own gap is 0.33 eV, and its least direct gap is 0.59 eV. Here k is in the reciprocal axes of the conventional cell."]}, "run_times": {"this_calculation": ["LC-ωPBE single point (16 atoms, 54 k-points): 2.1 min on 32 vCPUs (AMD EPYC).", "The DFT code, double-range-separated hybrid single point with band energies (16 atoms, 54 k-points, bands at 8 k-points): 4.1 min on 32 vCPUs (AMD EPYC).", "Together these used 3.3 vCPU-hours."]}}